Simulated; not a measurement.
{"formula": "Co3Ni12Ir", "space_group": "P4/mmm", "property": "magnetic ground state among collinear orders", "method": {"name": "r²SCAN", "program": "dft", "known_error": "On metals of V to Ni other than oxides and halides in our tests, it told rightly whether a magnet has a net moment or is an antiferromagnet in 82 of 96, made strong magnets' net moments 14% too large on average, and gave moments to 13 of 22 that have no magnetic order. Its competing phases and elements may have used any of our builds. Put on one zero, their energies agreed within 0.13 meV per atom in nine of ten, but about one magnetic run in fifty ended in another state."}, "notes": ["The moments are spins alone, and a site's is that within a sphere whose radius is about 0.4 of its atom's shortest bond.", "A label such as Co1 counts that element's sites, in the structure's order.", "The values with spin–orbit coupling rest on a further run, with no atom moved and the spins started along c. All the others leave it out.", "Moments that are too large can reverse the polarisation's sign, as they do in iron.", "r²SCAN puts the magnetic metals Cr, Fe and Co too low in energy beside many of their compounds, so one that has been made can seem unstable, most of all where that element is among its competing phases.", "In our tests r²SCAN made most magnetic metals' net moments too large, a few by over half. A weak moment can be several times too large, and even a large one may not be real.", "The magnetic orders were compared without spin–orbit coupling, which is strong on Ir, and can change which is lowest."], "caution": "Some of these results are doubtful; see the notes after them.", "values": {"magnetic_order": "ferromagnetic", "kind_of_order_is_decided_in_this_method": true, "net_moment_μB_per_formula_unit": 15.58, "magnetisation_T": 1.04, "site_moments_μB": {"Co1": 2.08, "Co2": 2.04, "Ni1": 0.67, "Ni2": 0.78, "Ni3": 0.78, "Ni4": 0.84, "Ni5": 0.86, "Ir": 0.7}, "spin_polarisation_at_fermi_level_percent": -71, "with_spin_orbit": {"sizes_of_spin_moments_μB": {"Co": 2.04, "Ni": {"from": 0.64, "to": 0.84}, "Ir": 0.65}, "net_spin_moment_μB_per_formula_unit": 15.22}, "without_it_on_the_same_k_points": {"sizes_of_spin_moments_μB": {"Co": 2.04, "Ni": {"from": 0.64, "to": 0.86}, "Ir": 0.67}, "net_spin_moment_μB_per_formula_unit": 15.32}, "list_of_orders": [{"order": "parallel spins", "energy_meV_per_magnetic_atom": 0}, {"order": "spins opposed in none of the Co2–Ni4 pairs at 2.45 Å, none of the Co1–Ni4 pairs at 2.45 Å, none of the Co1–Ni1 pairs at 2.52 Å and all of the Ni5–Ni5 pairs at 3.65 Å (0.8 μB on only 11/12 of the Ni)", "energy_meV_per_magnetic_atom": 16.0}, {"order": "spins opposed in none of the Co2–Ni4 pairs at 2.45 Å, all of the Co1–Ni4 pairs at 2.45 Å and none of the Ni5–Ni5 pairs at 3.65 Å (0.6 to 0.9 μB on only 11/12 of the Ni)", "energy_meV_per_magnetic_atom": 44}, {"order": "spins opposed in all of the Co2–Ni4 pairs at 2.45 Å, none of the Co1–Ni4 pairs at 2.45 Å, none of the Co1–Ni1 pairs at 2.52 Å and none of the Ni5–Ni5 pairs at 3.65 Å", "energy_meV_per_magnetic_atom": 52}]}, "structure": {"cell": {"a": 3.559, "c": 13.758}, "sites": [["Co", "1a", 0, 0, 0], ["Co", "2g", 0, 0, 0.2446], ["Ni", "1c", 0.5, 0.5, 0], ["Ni", "1d", 0.5, 0.5, 0.5], ["Ni", "2h", 0.5, 0.5, 0.2456], ["Ni", "4i", 0, 0.5, 0.1226], ["Ni", "4i", 0, 0.5, 0.3677], ["Ir", "1b", 0, 0, 0.5]], "relaxed_in": "r²SCAN", "starting_structure": "a calculated one from the Alexandria database"}, "ground_state": {"method": "r²SCAN", "program": "dft", "energy_above_hull_meV_per_atom": 31}, "notes_on_the_results": {"notes": ["By their coarse meshes of k-points, the list's energies can be several meV off.", "The polarisation is averaged over about 0.1 eV, and is negative since it favours the minority spin.", "This is the lowest state found from 53 collinear starts. The list's distances and energies, per Co or Ni atom, are from rougher runs with fewer k-points, on the structure relaxed from parallel spins. With the two compared states relaxed and with the full k-points, the best other state lies 13.9 meV per Co or Ni atom higher. The list leaves out further states, from +47 up."]}}